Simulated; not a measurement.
{"material": "A free film of polar orthorhombic (Pca2₁) ZrO2 with (011) faces, 8 layers of cations thick, at its crystal's own lattice, with 3 × (H2O taken up) on each face of the cell, with 1 × (H⁺ taken off on the polarisation's positive face and H⁺ added on its negative one) in the cell", "series": ["A free film of a compound in the phase polar orthorhombic (Pca2₁) with (011) faces, 8 layers of cations thick, at its crystal's own lattice, with 3 × (H2O taken up) on each face of the cell, with 1 × (H⁺ taken off on the polarisation's positive face and H⁺ added on its negative one) in the cell. What changes is the compound.", "A free film of polar orthorhombic (Pca2₁) ZrO2 with (011) faces, at its crystal's own lattice, with 3 × (H2O taken up) on each face of the cell, with 1 × (H⁺ taken off on the polarisation's positive face and H⁺ added on its negative one) in the cell. What changes is the thickness.", "A free film of polar orthorhombic (Pca2₁) ZrO2 with (011) faces, 8 layers of cations thick, at its crystal's own lattice, with n × (H2O taken up) on each face of the cell, with 1 × (H⁺ taken off on the polarisation's positive face and H⁺ added on its negative one) in the cell. What changes is the number n.", "A free film of polar orthorhombic (Pca2₁) ZrO2 with (011) faces, 8 layers of cations thick, at its crystal's own lattice, with 3 × (H2O taken up) on each face of the cell. What changes is what cancels the polarisation's bound charge."], "method": "Plane-wave PAW DFT in VASP 6.6.1, with static nuclei and a 600 eV cutoff, on a neutral periodic film of Zr16O38H12 with 14 Å of vacuum and a dipole correction. It was cut from the crystal's r²SCAN+rVV10 structure (indexed on a cell of 5.273, 5.062 and 5.085 Å at 90.0°, 90.0° and 90.0°), with a face of 5.273 × 7.175 Å at 90.0°. Energies are on a 2×1 k-mesh that is shifted off Γ. Levels are on a 2×2 one with Γ, which can miss a band's edge, and so are HSE06's energies, as differences from r²SCAN+rVV10's. One-shot HSE06 is HSE06's energy and levels on r²SCAN+rVV10's orbitals, without self-consistency. There is no vibrational energy, substrate or electrode. The learned potential PET-MAD, with an electrostatic term of ours, relaxed 1408 arrangements of a face on 1 cut of the crystal, with the inside held, and then 48 whole films. It also relaxed 4 starts made from the forms that like films take at another thickness or strain, in a smaller cell or in a like compound. This film comes from such a start. With steps from PET-MAD, r²SCAN+rVV10 relaxed 7 structures, and this is the lowest that keeps the phase. The others ended +0.08, +0.10, +0.11, +0.11, +0.13 and +0.14 eV from it. No larger cell was searched, and no other phase unless this film or a like one fell into it. Every atom was free, with no symmetry. The other functionals' values are single points on that structure and on its crystal's. By our own marks, a film keeps its phase if at most a twentieth of its middle layers' bonds break, as few are new, and as vectors they lie within 0.35 Å of the crystal's on average. A bond that moves by over 1.2 Å counts as broken.", "known_errors": ["We have no measured energy for this sort of ending.", "The crystals' ionisation energies in HSE06, one-shot or self-consistent, against 9 from photoemission on oxides and GaN: 7% off on average (our mark is 10%), and 3 are too large in size; the changes between them are 71% off (mark 50%), and 24 of 27 go the right way. This missed our marks.", "A search with twice the effort, from another seed, found a lower form, by over 0.02 J/m², in 3 of 34 films with an ending or moved ions that keep their phase. The largest gain was 0.09 J/m², or 8% of their mean surface energy.", "The records give the forms so found, but a film with no such start may have missed as much.", "With hydrogen on the faces, the levels depend on which of several nearly tied arrangements is lowest. In 33 of our first 94 watered films with several forms, those within 0.1 eV of each other differed by over 0.5 eV in the vacuum's step, and by up to 1.9 eV, or 30% of an ionisation energy.", "In PBEsol, Quantum ESPRESSO's energies for each area differ from VASP's by 1.1% on average, in 82 of our bare films.", "On average over the 319 of our bare ZrO2 films that had both, one-shot HSE06 differs from self-consistent HSE06 by 0.2% in the energy for each area, +0.05 eV (+0.6%) in the ionisation energy and +0.12 eV (+2.4%) in the gap."], "doubts": ["Some of these results are doubtful; see the notes after them."], "thickness_at_the_crystal's_density_nm": 1.43, "r²SCAN+rVV10_phase": "Of the 81 bonds that its middle has as cut, it has broken 0, and it has made 0 new. As vectors they lie 0.08 Å from the crystal's. The coordination there is 6.8. So it keeps its phase.", "energies": {"about": "The film's energy over that of its crystal and the gases, for the area of its two faces, so it's their mean. The cell takes up 6 H2O, as free molecules at 0 K.", "surface_energy_J_per_m2": {"r²SCAN+rVV10": -0.117, "r²SCAN": -0.171, "PBEsol": -0.245, "LDA": -0.499, "one-shot HSE06": -0.072}, "the_compound's_usual_phase": "monoclinic (P2₁/c)", "the_film's_energy_over_that_phase's_crystal_and_the_gases_meV_per_cation": {"r²SCAN+rVV10": 0.2, "r²SCAN": -0.4, "PBEsol": -20.1, "LDA": -107.1, "one-shot HSE06": 41.2}, "its_own_crystal's_part_of_that_meV_per_cation": {"r²SCAN+rVV10": 34.8, "r²SCAN": 50.0, "PBEsol": 52.3, "LDA": 40.1, "one-shot HSE06": 62.4}, "coverage": "7.93 × (H2O taken up) per nm²", "energy_of_the_change_from_the_bare_film_eV": {"for": "the whole cell", "r²SCAN+rVV10": -9.701, "r²SCAN": -8.788, "PBEsol": -8.588, "LDA": -10.866, "one-shot HSE06": -7.74, "methods_agree_on_the_sign": "yes"}}, "r²SCAN+rVV10_stress": {"about": "The film's stress beyond its crystal's, as the mean of its two faces. It's positive where a face would shrink, and x is along the cell's first axis.", "surface_stress_N_per_m": {"xx": -0.23, "yy": 1.29, "xy": -0.1}}, "r²SCAN+rVV10_polarisation": {"the_crystal's_bound_charge_by_formal_charges": "0.91 e on each face of the cell (39 μC/cm²), positive on the bottom", "opposite_charge_of_the_moved_ions_e": 1, "cations'_mean_shift_against_the_anions_along_x_y_and_the_normal_A": {"in_the_crystal": [0.0, 0.205, -0.204], "in_the_film's_middle": [-0.002, 0.218, -0.224]}, "about_that_shift": "The film's is the crystal's, plus the mean change in each middle cation's offset from the centre of the 8 anions that are its nearest in the unstrained crystal.", "that_shift_in_the_middle_along_the_crystal's_as_percent_of_it": 108}, "levels_eV": {"the_top's_vacuum_over_the_bottom's": {"r²SCAN+rVV10": 0.72, "r²SCAN": 0.72, "PBEsol": 0.74, "LDA": 0.78}, "about_the_edges": "Against the vacuum beside each face. The film's own edges are its last filled and first empty levels, wherever in the film they lie. The crystal's edges are those of the bulk, placed by the mean potential at the middle layers' cations, so they leave out surface states and confinement.", "the_film's_own_edges": {"r²SCAN+rVV10": {"top": {"ionisation_energy": 6.76, "electron_affinity": 2.3}, "bottom": {"ionisation_energy": 6.05, "electron_affinity": 1.58}, "gap": 4.47}, "one-shot HSE06": {"top": {"ionisation_energy": 7.52, "electron_affinity": 1.83}, "bottom": {"ionisation_energy": 6.8, "electron_affinity": 1.11}, "gap": 5.69}}, "the_crystal's_edges": {"r²SCAN+rVV10": {"top": {"ionisation_energy": 6.76, "electron_affinity": 2.38}, "bottom": {"ionisation_energy": 6.04, "electron_affinity": 1.66}, "gap": 4.38}, "one-shot HSE06": {"top": {"ionisation_energy": 7.51, "electron_affinity": 1.9}, "bottom": {"ionisation_energy": 6.79, "electron_affinity": 1.18}, "gap": 5.61}}, "change_in_the_crystal's_ionisation_energy_from_the_bare_film_as_the_faces'_mean": {"r²SCAN+rVV10": 0.21, "one-shot HSE06": 0.21, "methods_agree_on_the_sign": "yes"}}, "r²SCAN+rVV10_structure": {"about": "Coordinations are Hoppe's effective ones, with their weighted bond lengths. An anion's charge is Bader's, with its hydrogens'. A face's anions are those down to 1.2 Å under its outer layer of cations.", "space_group_within_0.05_A": "P1", "its_cut_leaves_two_like_faces": false, "the_crystal": {"coordination": 6.8, "bond_A": 2.148, "bader_charge_e": 2.68, "anions": ["4 O on 3 cations at 2.12 Å, -1.33 e", "4 O on 4 cations at 2.19 Å, -1.35 e"]}, "layers_of_cations_from_the_top": {"coordination": [6.3, 6.7, 6.7, 6.8, 6.8, 6.8, 6.6, 6.2], "bond_A": [2.127, 2.148, 2.149, 2.149, 2.15, 2.154, 2.154, 2.114], "bader_charge_e": [2.67, 2.68, 2.68, 2.68, 2.68, 2.68, 2.67, 2.68]}, "spacings_between_them_A": [1.714, 1.819, 1.782, 1.805, 1.766, 1.827, 1.644], "their_changes_from_the_crystal's_percent": [-4.4, 1.4, -0.6, 0.6, -1.6, 1.9, -8.3], "each_face's_anions_and_any_foreign_ones_inside": {"top": ["3 O on 3 cations at 2.11 Å, -1.32 e", "1 OH on 1 cation at 2.09 Å, -0.68 e", "2 OH on 2 cations at 2.22 Å, -0.72 e", "1 OH2 on 0 cations, -0.00 e", "1 OH2 on 1 cation at 2.28 Å, +0.01 e"], "bottom": ["1 O on 2 cations at 2.01 Å, -1.28 e", "2 O on 3 cations at 2.12 Å, -1.32 e", "2 OH on 1 cation at 2.07 Å, -0.69 e", "1 OH on 3 cations at 2.28 Å, -0.70 e", "1 OH2 on 1 cation at 2.21 Å, -0.01 e"]}, "cell_A": [[5.273, 0.0, 0.0], [0.0, 7.175, 0.0], [0.0, 0.0, 31.8]], "fractional_positions": {"H": "0.4550 0.6153 0.7800; 0.5866 0.1054 0.7725; 0.8840 0.3544 0.7721; 0.7520 0.5981 0.7712; 0.0704 0.4830 0.7488; 0.8144 0.9917 0.7257; 0.1659 0.9361 0.7171; 0.6167 0.2173 0.2730; 0.3099 0.7931 0.2609; 0.6353 0.9038 0.2600; 0.8758 0.7717 0.2455; 0.0504 0.4979 0.2200", "O": "0.9857 0.4690 0.7762; 0.5920 0.6744 0.7649; 0.6631 0.1956 0.7540; 0.3494 0.9597 0.7178; 0.8535 0.8967 0.7045; 0.2674 0.4936 0.7043; 0.7411 0.4593 0.6919; 0.1283 0.2097 0.6622; 0.2238 0.7510 0.6479; 0.6314 0.1419 0.6455; 0.7300 0.7214 0.6381; 0.3645 0.4653 0.6070; 0.8639 0.3958 0.5910; 0.2631 0.0038 0.5902; 0.7627 0.9665 0.5803; 0.1262 0.7164 0.5503; 0.6264 0.6439 0.5340; 0.2306 0.2572 0.5339; 0.7309 0.2192 0.5248; 0.3714 0.9654 0.4952; 0.2620 0.5104 0.4775; 0.8685 0.8933 0.4770; 0.7613 0.4700 0.4686; 0.1211 0.2139 0.4411; 0.6197 0.1374 0.4211; 0.2381 0.7656 0.4206; 0.7403 0.7191 0.4110; 0.3720 0.4647 0.3862; 0.8884 0.3612 0.3683; 0.2634 0.0224 0.3643; 0.7578 0.9739 0.3526; 0.1218 0.7230 0.3298; 0.6205 0.5835 0.3177; 0.2424 0.2678 0.3069; 0.7500 0.2261 0.2938; 0.3474 0.9200 0.2693; 0.8258 0.8976 0.2556; 0.0166 0.5642 0.2455", "Zr": "0.4688 0.2446 0.6978; 0.5232 0.7073 0.6944; 0.0198 0.4885 0.6467; 0.9646 0.9768 0.6378; 0.4626 0.7417 0.5870; 0.5269 0.2300 0.5830; 0.0290 0.9966 0.5302; 0.9650 0.4789 0.5278; 0.4664 0.2461 0.4743; 0.5298 0.7321 0.4702; 0.0319 0.4996 0.4201; 0.9633 0.9872 0.4133; 0.4727 0.7494 0.3620; 0.5282 0.2468 0.3564; 0.9752 0.4892 0.3076; 0.0522 0.0157 0.3075"}}, "notes_on_the_results": {"doubts": ["The bare film that its change counts from is only metastable, 0.37 J/m² over one that has left the phase, in r²SCAN+rVV10.", "Some of its molecules are on no cation, and can turn at little cost, so its levels and the vacuum's step are those of just one of many nearly tied arrangements."]}, "run_times": ["a crystal's r²SCAN+rVV10 relaxation in VASP, with steps from PET-MAD, 2 runs (12 atoms): 274 to 1,361 s each on 16 vCPUs (AMD EPYC).", "a search of the faces with the learned potential PET-MAD, 5 runs (48 to 66 atoms): 338 to 1,657 s each on 16 vCPUs (AMD EPYC).", "a film's r²SCAN+rVV10 relaxation in VASP, with steps from PET-MAD, 13 runs (48 to 66 atoms): 607 to 2,291 s each on 16 vCPUs (AMD EPYC, Intel Xeon).", "relaxations with the learned potential PET-MAD, 4 runs (48 to 66 atoms): 33 to 61 s each on 8 vCPUs (AMD EPYC, Intel Xeon).", "a film's single points in VASP, in r²SCAN+rVV10, r²SCAN, PBEsol and the LDA, with Bader's charges by critic2, 2 runs (48 to 66 atoms): 622 to 943 s each on 16 vCPUs (AMD EPYC, Intel Xeon).", "a film's one-shot HSE06 single point in VASP, after one in r²SCAN+rVV10, 2 runs (48 to 66 atoms): 748 to 1,007 s each on 16 vCPUs (AMD EPYC, Intel Xeon).", "a crystal's single points in VASP, in r²SCAN+rVV10, r²SCAN, PBEsol and the LDA, with Bader's charges by critic2 (12 atoms): 174 s on 8 vCPUs (AMD EPYC).", "a crystal's one-shot HSE06 single point in VASP, after one in r²SCAN+rVV10, 3 runs (12 atoms): 171 to 197 s each on 8 vCPUs (AMD EPYC).", "a crystal's single points in VASP, in r²SCAN+rVV10, r²SCAN, PBEsol and the LDA, with Bader's charges by critic2, 2 runs (12 atoms): 179 to 240 s each on 16 vCPUs (AMD EPYC).", "a film's HSE06 single point in VASP, after one in r²SCAN+rVV10 (48 atoms): 6,086 s on 32 vCPUs (AMD EPYC).", "a crystal's HSE06 single point in VASP, after one in r²SCAN+rVV10 (12 atoms): 850 s on 32 vCPUs (AMD EPYC).", "a molecule's r²SCAN+rVV10 relaxation in VASP, and its single points in the other functionals (3 atoms): 457 s on 16 vCPUs (AMD EPYC)."]}